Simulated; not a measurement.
{"step": "Si3H8* → SiH3SiH2* + SiH3*", "covered_by": "CH2CHCH2*, 6 in the cell, or 5.2 a nm²", "face": "NiSi₂(111)", "about": "Part of a network of reactions for the thermal atomic layer deposition of NiSi2 on itself. The slab was cut from the crystal at rev-vdW-DF2's lattice (a = 5.437 Å), and is 10.9 Å thick, with its lowest 50% of atoms held and Si outermost. In rev-vdW-DF2 it had the lowest surface energy of 18 endings of 9 low-index faces that aren't polar, each in its smallest cell, at chemical potentials midway between those of the film's equilibria with its two neighbouring solids. In rev-vdW-DF2's tests of this slab with Cl, CO and an adatom, a finer k-mesh than the energies' moved an energy of adsorption by up to 0.02 eV (2.5%), a wider cell (where the site was the same) by 0.009 eV (1.1%), and more held layers by 0.01 eV (1.2%), where the percentages are of those energies' mean size.", "method": "Plane-wave PAW DFT in our DFT code. rev-vdW-DF2 made the structures and vibrations, from starts that learned potentials proposed, and r²SCAN+rVV10, optB88-vdW and RPBE are single points on those structures. optB88-vdW is close kin to rev-vdW-DF2, so their agreement shows little. RPBE has no dispersion, so it binds large fragments too weakly, to the slab and to each other. A star marks what is adsorbed. Energies are electronic, with no zero-point energy unless they say so. PET-MAD ran with D3 dispersion. The slab is Ni36Si72, with its lowest 54 atoms held, in a cell of 1.15 nm² by 32.5 Å, with a dipole correction. Its k-mesh is 2×2 shifted for structures and 3×3 shifted for energies, which are extrapolated from a Gaussian smearing of 0.2 eV. Each energy had a search for lower electronic states. rev-vdW-DF2's also tested for a magnet, and the other methods have spin only where it found one. In a bond or a structure the slab's atoms are marked (s) and the layer's (l), and z is from the slab's highest atom under the layer alone. Atoms count as bonded within 1.22 times the sum of their covalent radii plus 0.1 Å, and hollows of different stacking aren't told apart. Wavenumbers are with the slab held still, so by the reduced mass the stretch of a bond to one of its atoms is too low, by up to about half where that atom is much the lighter. The layer is held still too, so the stretch of a heavy atom's bond to one of its light atoms can be several times too low. The layer's copies are spectators, and whatever the equation names is added to them. Every structure has that same count, which stay whole on the slab but are arranged anew, and its energy is taken against the layer alone, as its own search arranged it, which needn't be the lowest way. What is added can squeeze the spectators into the rest of a small cell, which can cost more than on a wide face at this coverage. Only a metal atom that is added, bare or in a complex, may bond to spectators, and not if one of its ligands is their like. Any other bond to one counts as another species, and so as another step. Whether such a layer would form, or last at a process's temperature, isn't tested here. Each reactant and product is at its lowest found, in a cell of its own with the whole layer. But Si3H8* was sought by landing the free molecule, so a lower form may lie behind a barrier. A path may pass through such a form, and the values still count from the given one.", "the_layer_alone_in_rev-vdW-DF2": {"copies_by_their_bonds": {"C to 1 Si": 4, "C to 1 Si (×3)": 2}, "it_rebuilds_the_face": "It moves atoms of the slab by up to about 0.9 Å."}, "search": "The learned potential PET-MAD began 36 scans and 80 guesses with the bonds half made, tried tops in 144 further arrangements of the spectators, and refined the lowest. DFT tried 2 of its lowest paths, and a lower one may exist. Moves between sites, of the spectators too, are taken to be faster than the step.", "known_errors": ["Against 15 barriers of small molecules on Ru, Rh, Ir and NiAl, derived from measurements (three are those of functionals that match molecular beams, one of them RPBE), the mean absolute error was 0.41 eV (46% of the mean size) in rev-vdW-DF2, 0.50 (55%) in r²SCAN+rVV10, 0.35 (39%) in optB88-vdW and 0.16 (18%) in RPBE. On average rev-vdW-DF2 put the 7 from the gas 0.56 eV (77%) too low, the 5 splittings on the surface 0.29 eV (31%) too low and the 3 recombinations 0.28 eV (22%) too high. In rev-vdW-DF2, 29 differences between them of over 0.2 eV (0.87 on average) were 58% off, and 86% had the right sign. So rev-vdW-DF2 missed our pass mark (0.2 eV and 25%, with differences under 50% off and 85% right in sign). RPBE met it. Trends between faces are barely tested. No measured case had a halogen, a precursor or a large ligand, or was on Mo or a silicide.", "That check is of clean faces. Among spectators only two values were checked, water's binding among O on Ru and CO's barrier to burning among O on Rh (with 0.44 of a layer, against the measured 0.5), and the mean absolute error was 0.18 eV (20% of the mean size) in rev-vdW-DF2, 0.33 (37%) in r²SCAN+rVV10, 0.18 (21%) in optB88-vdW and 0.27 (30%) in RPBE. These are too few for a pass.", "A lower arrangement may exist. A fragment that is no step's reactant has seldom had such a start.", "Of 161 random states and tops on covered faces, a search twice as long from another seed found one lower by over 0.1 eV for 29 (18%), by 1.12 eV at most, and only a higher one for 25. It found one for 1 of the 2 that had none.", "In 14 random cases with no spin in the narrower cells, VASP's r²SCAN+rVV10 gave the saddles' heights over their two ends within 0.008 eV of this program's on average (1.0% of their mean size), and 0.04 eV at worst."], "outcome": "On the lowest proposed path DFT found no saddle, and its products relaxed straight back to the reactants. The path may rise further, so the barrier is a lower bound for it. The top is no stationary point: DFT relaxed it with its reacting coordinates held where PET-MAD's path was highest, and with springs on any other bond within the adsorbate that was about to part.", "top_above_the_reactants_eV": {"covered": {"r²SCAN+rVV10": 2.89, "optB88-vdW": 2.99, "RPBE": 3.14}, "clean": {"rev-vdW-DF2": 0.84, "r²SCAN+rVV10": 0.87, "optB88-vdW": 0.94, "RPBE": 1.05}}, "top_above_the_free_molecule_eV": {"covered": {"r²SCAN+rVV10": 2.4, "optB88-vdW": 2.29, "RPBE": 3.42, "signs": "agree"}, "clean": {"rev-vdW-DF2": 0.3, "r²SCAN+rVV10": 0.36, "optB88-vdW": 0.3, "RPBE": 1.35}}, "top_above_the_products_eV": {"covered": {"r²SCAN+rVV10": 2.9, "optB88-vdW": 2.5, "RPBE": 1.67}, "clean": {"rev-vdW-DF2": 1.83, "r²SCAN+rVV10": 2.09, "optB88-vdW": 1.91, "RPBE": 1.98}}, "reaction_energy_eV": {"covered": {"r²SCAN+rVV10": 0.0, "optB88-vdW": 0.49, "RPBE": 1.47, "signs": "too near zero to tell"}, "clean": {"rev-vdW-DF2": -1.0, "r²SCAN+rVV10": -1.22, "optB88-vdW": -0.97, "RPBE": -0.93}}, "rates": {"about": "By transition-state theory, at kT/h over the highest in free energy of the top and the two sides, with no tunnelling, diffusion or count of equivalent paths. Where two fragments meet, a constant is per site, and is to be multiplied by both coverages. The adsorbate's atoms vibrate harmonically on a rigid slab, with imaginary modes and those under 50 cm⁻¹ raised to that, which understates the entropy of what is loosely bound. They leave out the layer's own vibrations and the entropy of its arrangements.", "°C": [200, 300, 400], "forward": {"rev-vdW-DF2_zero_point_change_to_the_top_eV": -0.11, "rev-vdW-DF2_prefactor_over_the_top_at_300_°C_per_s": "1.4e+14", "log10_rate_constant_per_s": {"rev-vdW-DF2": [-16.0, -10.6, -6.8], "r²SCAN+rVV10": [-15.6, -10.3, -6.6], "optB88-vdW": [-16.6, -11.1, -7.3], "RPBE": [-18.2, -12.5, -8.4], "range": [2.6, 2.2, 1.8], "range_without_RPBE": [1.0, 0.8, 0.7]}}, "backward": {"rev-vdW-DF2_zero_point_change_to_the_top_eV": -0.14, "rev-vdW-DF2_prefactor_over_the_top_at_300_°C_per_s": "2.8e+16", "log10_rate_constant_per_s": {"rev-vdW-DF2": [-10.2, -5.4, -2.0], "r²SCAN+rVV10": [-13.1, -7.8, -4.0], "optB88-vdW": [-8.8, -4.2, -1.0], "RPBE": [0.0, 3.0, 5.2], "range": [13.1, 10.8, 9.2], "range_without_RPBE": [4.3, 3.6, 3.0]}}, "from_the_gas": {"about": "Of an ideal gas that is trapped at every collision, and then either leaves or takes this step, on 15 sites a nm². It assumes a free way to where the path begins, which may be a ready hole in the layer, so the real chance may be orders of magnitude lower.", "collisions_per_site_and_s_at_10_Pa": [8400.0, 7600.0, 7000.0], "log10_chance_per_collision_if_the_way_in_is_free": {"rev-vdW-DF2": [-27.6, -23.0, -19.7], "r²SCAN+rVV10": [-27.4, -22.8, -19.5], "optB88-vdW": [-26.3, -21.9, -18.8], "RPBE": [-38.3, -31.8, -27.2], "range": [12.0, 9.9, 8.4], "range_without_RPBE": [1.3, 1.1, 0.9]}}}, "in_rev-vdW-DF2": {"apart": {"Si3H8*": "it lies clear of the slab", "SiH3SiH2*": "Si to 1 Ni and 1 Si; H to 1 Ni", "SiH3*": "Si to 1 Si"}, "along_the_path": {"before": {"eV_against_the_top_on_the_structures_mesh": -2.71, "parting_Si5–Si8_Å": 2.35, "bonded": "it lies clear of the slab"}, "top": {"eV_against_the_top_on_the_structures_mesh": 0.0, "parting_Si5–Si8_Å": 4.22, "bonded": "it lies clear of the slab"}}, "at_the_top": {"bonds_to_the_slab_Å": "none, and the nearest contact is 4.62 Å", "own_bonds_Å": {"Si1–H2": 1.49, "Si1–H3": 1.49, "Si1–H4": 1.5, "Si1–Si5": 2.33, "Si5–H6": 1.5, "Si5–H7": 1.5, "Si8–H9": 1.49, "Si8–H10": 1.49, "Si8–H11": 1.49}, "bader_charge_e": -0.03, "bader_charges_e": {"Si1": 1.98, "Si5": 1.2, "Si8": 1.94}, "work_function_eV": {"the_layer_alone": 3.99, "with_it": 4.16}, "moment_of_the_cell_μB": 0.04, "wavenumbers_cm-1": "137i 26 40 44 54 66 69 84 89 103 181 223 233 382 405 416 517 616 665 821 895 902 906 907 913 2104 2118 2120 2137 2150 2161 2163 2181", "to_the_nearest_spectators_Å": ["H2–H(l) 2.23", "H11–H(l) 2.26", "H7–H(l) 2.29"], "structure_Å": "Si1 0.00 0.00 5.25; H2 0.13 -0.39 3.82; H3 -1.25 -0.60 5.80; H4 1.16 -0.58 6.00; Si5 -0.08 2.33 5.42; H6 0.01 2.81 6.84; H7 1.01 2.99 4.63; Si8 -3.75 4.22 4.56; H9 -4.75 3.26 4.01; H10 -4.15 4.68 5.93; H11 -3.57 5.39 3.65; H(l) -0.45 -0.22 1.67; H(l) -4.49 6.39 1.85; H(l) 1.10 2.92 2.34"}}, "notes": ["The two faces' tops are bound in unlike ways, so their difference includes a change of path.", "In RPBE the reactant lies above the free molecule at this structure, so barriers and rates from that state mean little there."], "notes_on_the_results": {"doubts": ["Si3H8*, with the layer, moves an atom of the slab by about 0.92 Å, so it doesn't simply lie on the face as that was cut.", "SiH3SiH2*, with the layer, moves an atom of the slab by about 1.15 Å, so it doesn't simply lie on the face as that was cut.", "SiH3*, with the layer, moves an atom of the slab by about 1.04 Å, so it doesn't simply lie on the face as that was cut.", "The top, with the layer, moves an atom of the slab by about 1.19 Å, so it doesn't simply lie on the face as that was cut.", "Another path has a saddle in rev-vdW-DF2, at +3.08 eV from this top."]}, "run_times": ["a search for a fragment's layers with the learned potential PET-MAD (196 atoms): 9,263 s on 16 vCPUs (AMD EPYC).", "anneals by molecular dynamics, and relaxations with a learned potential, and not DFT (156 atoms): 119 s on one shared H100.", "relaxations with a learned potential, and not DFT (156 atoms): 1 s on one shared H100.", "rev-vdW-DF2 relaxation of a slab in our DFT code, 5 runs (156 atoms): 159 to 438 s each on 16 vCPUs (AMD EPYC, Intel Xeon).", "rev-vdW-DF2 single point on a slab in our DFT code, with a search for lower electronic states, 4 runs (156 to 167 atoms): 42 to 2,898 s each on 16 vCPUs (AMD EPYC, Intel Xeon).", "a search for a fragment's poses with the learned potential PET-MAD (119 atoms): 942 s on 16 vCPUs (AMD EPYC).", "a search for a step's saddles with the learned potential PET-MAD, 2 runs (119 to 167 atoms): 3,872 to 9,629 s each on 16 vCPUs (AMD EPYC, Intel Xeon).", "a search for a fragment's poses among spectators with the learned potential PET-MAD (167 atoms): 1,986 s on 16 vCPUs (AMD EPYC).", "rev-vdW-DF2 search for a saddle and its ends in our DFT code, with the learned potential PET-MAD choosing the steps, 2 runs (167 atoms): 3,279 to 8,084 s each on 16 vCPUs (Intel Xeon).", "r²SCAN+rVV10 single point on a slab in our DFT code, with a search for lower electronic states (156 atoms): 789 s on 16 vCPUs (Intel Xeon).", "optB88-vdW single point on a slab in our DFT code, with a search for lower electronic states (156 atoms): 112 s on 16 vCPUs (Intel Xeon).", "RPBE single point on a slab in our DFT code, with a search for lower electronic states (156 atoms): 71 s on 16 vCPUs (AMD EPYC).", "r²SCAN+rVV10 single point on a slab in our DFT code, with a search for lower electronic states, 2 runs (167 atoms): 448 to 552 s each on 32 vCPUs (Intel Xeon).", "optB88-vdW single point on a slab in our DFT code, with a search for lower electronic states, 2 runs (167 atoms): 283 to 298 s each on 32 vCPUs (Intel Xeon).", "RPBE single point on a slab in our DFT code, with a search for lower electronic states, 2 runs (167 atoms): 148 to 200 s each on 32 vCPUs (AMD EPYC, Intel Xeon).", "rev-vdW-DF2 force constants of an adsorbate by finite differences in our DFT code, 4 runs (167 atoms): 950 to 1,963 s each on 16 vCPUs (Intel Xeon).", "rev-vdW-DF2 single point on a slab in our DFT code, with a search for lower electronic states (167 atoms): 360 s on 32 vCPUs (Intel Xeon)."]}